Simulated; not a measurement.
{"formula": "Ta4MoRh", "space_group": "P4/mmm", "property": "relaxed structure and formation energy", "method": {"name": "r²SCAN", "program": "dft", "known_error": "On alloys and other crystals with few anions or none in our tests, it missed measured formation enthalpies by 0.05 eV per atom and volumes by 1.5% on average. Its competing phases and elements may have used any of our builds. Put on one zero, their energies agreed within 0.13 meV per atom in nine of ten, but about one magnetic run in fifty ended in another state."}, "notes": ["A learned potential took the relaxation's first steps, and DFT finished it. No distortion of lower symmetry was looked for, except any that an order of spins or orbitals brings, so the crystal may be unstable against one.", "The values with spin–orbit coupling rest on a further run, with no atom moved. All the others leave it out.", "The hull is built from a list of measured and predicted phases of these elements, in the same method. Most of those were relaxed by a learned potential and then loosely by DFT, which in a few left the potential's cell as it was.", "In our tests the cohesive energies of 22 transition metals missed by 0.4 eV per atom on average, and a compound carries its elements' errors in proportion.", "The states at the Fermi level are averaged over about 0.1 eV.", "A label such as Ta1 counts that element's sites, in the structure's order.", "The formation energy is relative to bcc Ta, bcc Mo and fcc Rh.", "Our list of phases has no other structure of this formula, so none was compared."], "values": {"formation_energy_eV_per_atom": -0.277, "energy_above_hull_meV_per_atom": 47, "cohesive_energy_eV_per_atom": 7.43, "band_gap_eV": 0.0, "states_at_fermi_level_per_eV_per_atom": 0.57, "unenhanced_sommerfeld_coefficient_mJ_per_K2_per_mol_of_atoms": 1.33, "density_g_per_cm3": 15.17, "volume_Å3_per_atom": 16.83, "magnetic_order": "none", "formation_energy_with_spin_orbit_eV_per_atom": -0.284, "band_gap_with_spin_orbit_eV": 0.0, "states_at_fermi_level_with_spin_orbit_per_eV_per_atom": 0.55, "dimensions_of_bonding": 3, "is_polar": false, "nearest_neighbours_Å": {"Ta–Mo": 2.77, "Ta–Rh": 2.77}, "neighbours": {"Ta1": "4 Rh at 2.77 Å, 9 Ta (4 at 2.85, 1 at 3.14 and 4 at 3.22 Å) and 1 Mo at 3.30 Å", "Ta2": "4 Mo at 2.77 Å, 9 Ta (4 at 2.85, 1 at 3.17 and 4 at 3.22 Å) and 1 Rh at 3.29 Å", "Mo": "10 Ta (8 at 2.77 and 2 at 3.30 Å) and 4 Mo at 3.22 Å", "Rh": "10 Ta (8 at 2.77 and 2 at 3.29 Å) and 4 Rh at 3.22 Å"}, "lowest_mixture_of_other_formulas": [{"formula": "Ta6Mo2Rh", "space_group": "C2/m", "share_of_atoms": 0.5, "formation_energy_eV_per_atom": -0.29, "structure_is_by_analogy": true}, {"formula": "Ta3Rh", "space_group": "Pm-3n", "share_of_atoms": 0.333, "formation_energy_eV_per_atom": -0.364, "structure_is_by_analogy": true}, {"formula": "Ta3Mo2Rh", "space_group": "Cmmm", "share_of_atoms": 0.167, "formation_energy_eV_per_atom": -0.348, "structure_is_by_analogy": true}], "energy_above_that_mixture_meV_per_atom": 47}, "structure": {"cell": {"a": 3.219, "c": 9.746}, "sites": [["Ta", "2g", 0, 0, 0.3387], ["Ta", "2h", 0.5, 0.5, 0.1628], ["Mo", "1a", 0, 0, 0], ["Rh", "1d", 0.5, 0.5, 0.5]], "relaxed_in": "r²SCAN", "before_relaxation": {"source": "a calculated one from the Alexandria database", "space_group": "P4/mmm", "cell": {"a": 3.24, "c": 9.791}, "sites": [["Ta", "2g", 0, 0, 0.3377], ["Ta", "2h", 0.5, 0.5, 0.1634], ["Mo", "1a", 0, 0, 0], ["Rh", "1d", 0.5, 0.5, 0.5]]}}, "notes_on_the_results": {"notes": ["No lower state came from starting with parallel or opposed spins."]}, "run_times": {"relaxation_and_ground_state": ["The learned potential PET-MAD, first guess at the structure, which DFT may not use (6 atoms): 17 s on 4 vCPUs (Intel Xeon).", "r²SCAN single point, 12 runs: from 8 s (6 atoms, 100 k-points, spin-polarised) to 32 s (12 atoms, 200 k-points, spin-polarised, light settings) on 4 vCPUs (AMD EPYC), summing to 3.0 min.", "r²SCAN relaxation (6 atoms, 384 k-points, 5 steps): 18 s on 4 vCPUs (AMD EPYC).", "r²SCAN relaxation (6 atoms, 864 k-points, 4 steps): 9 s on 16 vCPUs (AMD EPYC).", "r²SCAN single point with band energies (6 atoms, 432 k-points, bands at 211 k-points): 20 s on 4 vCPUs (AMD EPYC).", "r²SCAN single point with density of states (6 atoms, 243 k-points, 1,944-point k-mesh for the density of states): 12 s on 4 vCPUs (AMD EPYC).", "r²SCAN+SOC single point with density of states (6 atoms, 243 k-points, 1,944-point k-mesh for the density of states): 14 s on 16 vCPUs (AMD EPYC).", "Together these used 23 vCPU-minutes."]}}